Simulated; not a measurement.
{"formula": "C16H20Fe4MoN4O20", "space_group": "I-42m", "property": "relaxed structure and formation energy", "method": {"name": "r²SCAN+rVV10", "program": "dft", "known_error": "On molecular and organic crystals with hydrogen in our tests, none with a Hubbard U, it put 14 formation energies 0.1 eV per atom below their measured enthalpies, and made volumes 5% too small, on average. Its competing phases and elements may have used any of our builds. Put on one zero, their energies agreed within 0.13 meV per atom in nine of ten, but about one magnetic run in fifty ended in another state."}, "notes": ["The hull is built from a list of measured and predicted phases of these elements, in the same method. Most of those were relaxed by a learned potential and then loosely by DFT, which in a few left the potential's cell as it was.", "In our tests the cohesive energies of 22 transition metals missed by 0.4 eV per atom on average, and a compound carries its elements' errors in proportion.", "The formation energy leaves out zero-point energy, which matters with so much hydrogen, and in our tests those of compounds rich in N–H bonds lay 0.06 to 0.19 eV per atom below their measured enthalpies.", "An organic compound can lie far above the hull and still keep, since its bonds change only over high barriers.", "The groups are judged by their atoms' distances, and leave out bonds to metals.", "A label such as H1 counts that element's sites, in the structure's order.", "Our list of phases has no other structure of this formula, so none was compared.", "Without a U, the gap in r²SCAN+rVV10 of a compound with moments on an open d shell can be several times too narrow.", "r²SCAN+rVV10 can choose the wrong magnetic order, or give one to a crystal that really has none."], "caution": "Some of these results are doubtful; see the notes after them.", "structure": {"cell": {"a": 9.733, "c": 13.739}, "sites": [["N", "8i", 0.2513, 0.2513, 0.3395], ["H", "8i", 0.1761, 0.1761, 0.8267], ["H", "16j", 0.0765, 0.3584, 0.8903], ["H", "16j", 0.1211, 0.2783, 0.4631], ["Fe", "8i", 0.1945, 0.1945, 0.1866], ["Mo", "2a", 0, 0, 0], ["C", "16j", 0.0001, 0.2808, 0.6671], ["C", "16j", 0.1314, 0.3117, 0.3876], ["O", "8i", 0.1057, 0.1057, 0.074], ["O", "16j", 0.0075, 0.221, 0.2518], ["O", "16j", 0.1113, 0.3195, 0.6288]], "relaxed_in": "r²SCAN+rVV10", "before_relaxation": {"source": "a measured one from the Crystallography Open Database", "space_group": "I-42m", "cell": {"a": 9.775, "c": 13.795}, "sites": [["N", "8i", 0.2496, 0.2496, 0.3403], ["H", "8i", 0.1781, 0.1781, 0.8379], ["H", "16j", 0.0911, 0.3567, 0.8947], ["H", "16j", 0.1229, 0.2701, 0.4548], ["Fe", "8i", 0.1968, 0.1968, 0.1887], ["Mo", "2a", 0, 0, 0], ["C", "16j", 0.0001, 0.2794, 0.6678], ["C", "16j", 0.1308, 0.3087, 0.3887], ["O", "8i", 0.1051, 0.1051, 0.0742], ["O", "16j", 0.0102, 0.2236, 0.2516], ["O", "16j", 0.1113, 0.317, 0.6308]]}}, "values": {"formation_energy_eV_per_atom": -0.814, "energy_above_hull_meV_per_atom": 147, "cohesive_energy_eV_per_atom": 5.0, "band_gap_eV": 0.15, "gap_is_direct": true, "least_direct_gap_eV": 0.15, "density_g_per_cm3": 2.32, "volume_Å3_per_atom": 10.01, "magnetic_order": "antiferromagnetic", "kind_of_order_is_decided_in_this_method": true, "net_moment_μB_per_formula_unit": 0.0, "covalent_groups_of_non_metals_per_formula_unit": {"C4H5NO4": 4}, "dimensions_of_bonding": 3, "is_polar": false, "nearest_neighbours_Å": {"N–H": 1.02, "H–C": 1.09, "C–O": 1.26, "Mo–O": 1.77, "Fe–O": 1.97}, "neighbours": {"N": "1 H at 1.02 Å, 2 C at 1.46 Å (C–N–C 116°) and 1 Fe at 2.24 Å", "H1": "1 N at 1.02 Å, facing 2 O at 2.13 Å (N–H···O 122°)", "H2 and H3": "1 C at 1.09 Å", "Fe": "5 O (1 at 1.97 and 4 at 2.05 Å) and 1 N at 2.24 Å [FeO₅N octahedron, angles 77 to 99°]", "Mo": "4 O at 1.77 Å [MoO₄ tetrahedron]", "C1": "2 O at 1.26 Å (124° apart) and 1 C at 1.51 Å", "C2": "2 H at 1.09 Å (106° apart), 1 N at 1.46 Å and 1 C at 1.51 Å (N–C–C 112°)", "O1": "1 Mo at 1.77 Å and 1 Fe at 1.97 Å (Mo–O–Fe 163°)", "O2 and O3": "1 C at 1.26 Å and 1 Fe at 2.05 Å (C–O–Fe 120 to 127°)"}, "shortest_distances_of_other_pairs_Å": {"Fe–Mo": 3.71}, "lowest_mixture_of_other_formulas": [{"formula": "NH4HCO3", "space_group": "Pccn", "share_of_atoms": 0.615, "formation_energy_eV_per_atom": -0.965, "structure_is_from": "the Materials Project"}, {"formula": "C", "share_of_atoms": 0.185}, {"formula": "Fe2O3", "space_group": "R-3c", "share_of_atoms": 0.154, "formation_energy_eV_per_atom": -1.735, "structure_is_from": "the Materials Project"}, {"formula": "MoO2", "space_group": "P2_1/c", "share_of_atoms": 0.046, "formation_energy_eV_per_atom": -2.156, "structure_is_from": "the Materials Project"}], "energy_above_that_mixture_meV_per_atom": 147}, "measured": ["Measured at 173 K: a = 9.775 Å and c = 13.795 Å (Wang et al., New Journal of Chemistry, 2018; COD 7057865). The relaxed volume is 1.3% smaller. In the measured cell, the relaxed fractional coordinates put every atom but H within 0.05 Å of its measured place, and every H within 0.16 Å. A measured place of H is often rough, above all where it was found with X-rays, which hardly see H and put it too near the atom that it is bonded to."], "notes_on_the_results": {"notes": ["DFT reaches this structure both by itself and after a learned potential has taken the relaxation's first steps. No distortion of lower symmetry was looked for, except any that an order of spins or orbitals brings, so the crystal may be unstable against one.", "Through its 1 N and 5 O, Fe shares a corner with 1 Mo. Through its 4 O, Mo shares corners with 4 Fe. That count leaves out C.", "The formation energy is relative to N₂ molecules, H₂ molecules, ferromagnetic bcc Fe, bcc Mo, graphite and O₂ molecules.", "In its magnetic order, a distortion strains the crystal by up to 0.3% and shifts atoms by up to 0.09 Å, which is averaged out in the structure that is given.", "The band gap is direct, at the zone-boundary point k = (0.5, 0, 0.5). The conduction bands are as low at Γ, to within 0.01 eV. Here k is in the reciprocal axes of the conventional cell."]}, "run_times": {"relaxation_and_ground_state": ["The learned potential PET-OMat, first guess at the structure, which DFT may not use (65 atoms): 11 s on 4 vCPUs (Intel Xeon).", "r²SCAN+rVV10 single point, 17 runs: from 14 s (65 atoms, 16 k-points, spin-polarised) to 3.4 min (65 atoms, 5×5×5 k-mesh, spin-polarised) on 16 vCPUs (AMD EPYC), summing to 23 min.", "r²SCAN+rVV10 relaxation, 6 runs (65 atoms): from 64 s (3×3×3 k-mesh, spin-polarised, 8 steps) to 3.9 min (75 k-points, spin-polarised, 7 steps) on 16 vCPUs (AMD EPYC), summing to 14 min.", "r²SCAN+rVV10 relaxation (65 atoms, 3×3×3 k-mesh, spin-polarised, 15 steps): 24 min on 32 vCPUs (AMD EPYC).", "r²SCAN+rVV10 single point (65 atoms, 72 k-points, spin-polarised): 4.0 min on 32 vCPUs (AMD EPYC).", "r²SCAN+rVV10 single point with band energies, 2 runs (65 atoms, 72 k-points, spin-polarised): 4.1 min (bands at 37 k-points) and 4.2 min (bands at 77 k-points) on 16 vCPUs (AMD EPYC).", "Together these used 27 vCPU-hours."]}}